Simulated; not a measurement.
{"formula": "KNaSmTaO5", "space_group": "P4/nmm", "property": "point defect", "of": {"defect": "Ti on Ta's site"}, "method": {"name": "DD-RSH-CAM supercell at one k-point, with the atoms held where r²SCAN left them after a search in PBEsol, and corrected for its size", "program": "Our DFT code for the hybrid's energies, with VASP 6.6.1 for the search and the defect's orbitals, our DFT code for the band gap and the permittivities, and pydefect 0.10.1 for the correction", "known_error": "Four deep acceptors' levels were 0.4 to 1.2 eV deeper than measured. Those checks against measurement, and any on this hybrid's levels in the notes, took its energies from VASP, and weren't repeated with our DFT code's, which are used here."}, "notes": ["Charges from +3 to −1 were calculated, in a supercell of 72 atoms whose images lie 11.4 Å apart. There, at one mean-value k-point, away from Γ, VASP relaxed 17 defect structures with PBEsol, and then, with r²SCAN, the best at each charge that the defect held. A relaxation stops, often at its first step in the second functional, once it is predicted to gain under 4 meV more in the first or 8 meV in the second, and that gain is counted. One that runs out of steps may have up to 50 meV left. The size correction (after Kumagai and Oba) uses a static permittivity of 12.2 to 12.8 by axis.", "Where Ti has a partly filled d or f shell, its levels are less sure, since its structures and spins come from semilocal functionals, and a hybrid too can misplace such a shell.", "This Ti has no valence electron left to give once the defect's charge is −1, so at +1 the further holes are on the host's atoms. Only the nearest neighbours are listed, so longer bonds may be left out.", "The remaining notes are on the crystal's structure and ground state.", "Sm is calculated as trivalent, with its 4f electrons held in the core, so their moment and levels are left out. Its PAW file is pslibrary's, regenerated with an added f projector that was set by agreement with VASP.", "Sm's empty 4f level may really lie below the conduction band, and narrow the gap.", "The gap in r²SCAN is usually too narrow, unless a real 4f level lies inside it.", "The ground state's values with spin–orbit coupling are our DFT code's without it, plus the changes that VASP finds in r²SCAN, since our DFT code can't add it with our PAW files that hold 4f electrons in the core."], "caution": "Some of these results are doubtful; see the notes after them.", "values": {"host_band_gap_eV": 6.91, "stable_charges": [1, -1], "further_charges_may_be_stable": true, "transition_levels": [{"charges": "+1/-1", "above_valence_band_eV": 2.48, "below_conduction_band_eV": 4.43}]}, "structure": {"origin_choice": 2, "cell": {"a": 5.691, "c": 8.226}, "sites": [["K", "2a", 0.75, 0.25, 0], ["Na", "2c", 0.25, 0.25, 0.2411], ["Sm", "2b", 0.75, 0.25, 0.5], ["Ta", "2c", 0.25, 0.25, 0.7407], ["O", "2c", 0.25, 0.25, 0.9649], ["O", "8j", 0.0187, 0.0187, 0.6693]], "relaxed_in": "r²SCAN", "starting_structure": "a calculated one from the Materials Project"}, "ground_state": {"method": "r²SCAN", "program": "our DFT code", "energy_above_hull_meV_per_atom": 0, "magnetic_order_without_4f_moments": "none"}, "notes_on_the_results": {"notes": ["VASP then ran DD-RSH-CAM on four of the defect's structures and on the perfect cell, with the atoms held. Those are the states that were stable in r²SCAN or might become so, with any other spin that lay lowest in PBEsol but that neither of the two could hold, and the hybrid hasn't tested any other charge. The valence-band top is the perfect cell's highest level, moved by r²SCAN's step from its k-point to the true top, and the gap of 6.9 eV is DD-RSH-CAM's by our DFT code. These values leave out spin–orbit coupling, which hardly changes the ground state's gap. The 4f electrons of Sm are held in the core, so any band edge, level or trapping that they would bring is left out. DD-RSH-CAM's share of exact exchange falls from 100% at short range to 31% at long range, which is the inverse of the crystal's electronic permittivity, and is half way between at 0.4 Å. Where a band edge is made of d levels whose shell isn't full, DD-RSH-CAM's gap can be far too wide: by 1 to 3 eV in the monoxides from MnO to NiO (Liu et al., 2020, J. Phys.: Condens. Matter 32, 015502). In our tests it is 0.7 eV too wide in TiO₂, whose shell is empty, and in LiCoO₂, whose cobalt has no moment, it is 6.5 eV where HSE06 gives 4.2. Our DFT code then ran each of VASP's DD-RSH-CAM supercells again, with its own PAW files, starting from VASP's spins, and sought no other spin. The hybrid's energies and forces, the potentials for its size corrections and the perfect cell's levels are all our DFT code's. VASP's runs give only the shapes and heights of the defect's orbitals, which decide whether a state counts, and the atoms' shares of the spin.", "As the Fermi level rises through the gap, the defect's charge goes from +1 to −1. (+1/−1) lies 2.48 eV above the valence-band top and 4.43 eV below the conduction-band bottom. It takes more than one electron at once, but there the charge 0 lies 0.04 eV higher, so near that a negative U isn't shown.", "Counting from the valence-band top, the study from r²SCAN's energies, in HSE06's gap of 5.1 eV, has (+1/0) unsettled at 0.38 eV; (0/−1) at 1.49 eV. That puts (0/−1) 3.59 eV below HSE06's conduction-band bottom. That study's energy at a charge of 0 isn't plain r²SCAN's, whose self-interaction tends to spread a carrier. The trapped hole's energy is taken from its orbital, as calculated in the same structure without that carrier.", "At a charge of −1, it has 5 O at 1.79 to 1.95 Å, where Ta had 5 O at 1.84 to 1.95 Å. At a charge of +1, it has 5 O at 1.79 to 2.00 Å, where Ta had 5 O at 1.84 to 1.95 Å, and one O atom has moved 1.6 Å off its site, and two O have formed a bond of 1.52 Å.", "At a charge of +1, DD-RSH-CAM leaves a force of 1.2 eV/Å, net of any in the perfect cell, on an atom, so that state might gain up to some tenths of an eV by relaxing. With self-interaction taken out, the study in r²SCAN traps a hole 1.49 eV from the valence-band top, at a charge of 0. Methods can differ by half an eV or more on such a carrier, even on one structure."]}, "run_times": {"this_property": ["Our DFT code, r²SCAN DFPT permittivity and Born charges with their ground state (18 atoms, 36 k-points): 72 s on 16 vCPUs (AMD EPYC).", "Our DFT code, RPA@r²SCAN dielectric matrix at one q-point with its ground state (18 atoms, 2 k-points, 1,112 empty bands, 150 eV screening cutoff): 19 s on 16 vCPUs (Intel Xeon).", "Our DFT code, DD-RSH-CAM single point (18 atoms, 32 k-points): 37 s on 16 vCPUs (Intel Xeon).", "Our DFT code, r²SCAN single point (18 atoms, 36 k-points): 11 s on 4 vCPUs (Intel Xeon).", "Our DFT code, HSE06 single point (18 atoms, 32 k-points): 41 s on 16 vCPUs (Intel Xeon).", "Our DFT code, r²SCAN single point with band energies (18 atoms, 64 k-points, bands at 4 k-points): 17 s on 4 vCPUs (Intel Xeon).", "Our DFT code, r²SCAN DFPT Γ-point phonons, permittivity and Born charges with their ground state (18 atoms, 36 k-points): 3.5 min on 16 vCPUs (AMD EPYC).", "pydefect, finite-size charge corrections, 26 runs: 2 to 4 s each on 4 vCPUs, summing to 59 s.", "Our DFT code, DD-RSH-CAM single point of a supercell, 5 runs (72 atoms, 1 k-point): from 9.1 min to 51 min (spin-polarised) on 4 vCPUs (Intel Xeon), summing to 1.8 h.", "Its runs, timed or not, include those on the perfect crystal, and the semilocal search for the defect's structures."]}}